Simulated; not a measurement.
{"formula": "La3Te4", "space_group": "I-43d", "property": "sound speeds, the Debye temperature, and rough estimates of the thermal conductivity", "method": {"name": "Christoffel's equation for sound, starting from the crystal as relaxed in MS2", "program": "VASP 6.6.1", "run_in": "MS2", "by_quantity": ["Debye temperature, longitudinal speed of sound, transverse speed of sound: MS2, from the elastic constants"], "in_general": "The elastic constants, from strained cells in the ground state's own method, give the speeds and the Debye temperature. Cahill's model gives the conductivity of a glass, and Slack's formula a rough one for the crystal, with no scattering calculated and the anharmonicity guessed from Poisson's ratio. In our test on 51 measured crystals, with r²SCAN's elastic constants, Slack's was typically off by a factor of 2.6, either way. The ground state's own program gives the stresses. Our own scripts fit the elastic constants to them, and apply the published formulas."}, "structure": {"cell": {"a": 9.589}, "sites": [["La", "12a", 0.375, 0, 0.25], ["Te", "16c", 0.0771, 0.0771, 0.0771]], "relaxed_in": "MS2", "starting_structure": "a measured one from the Crystallography Open Database"}, "values": {"longitudinal_sound_speed_of_a_polycrystal_in_km/s": 3.65, "shear_sound_speed_of_a_polycrystal_in_km/s": 1.99, "Debye_mean_of_the_sound_speeds_in_km/s": 2.22, "highest_sound_speed_in_any_direction_in_km/s": 3.77, "lowest_sound_speed_in_any_direction_in_km/s": 1.89, "acoustic_impedance_of_a_polycrystal_in_MRayl": 25.5, "Debye_temperature_from_the_elastic_constants_in_K": 209, "least_lattice_thermal_conductivity_at_300_K_by_Cahill's_model_in_W/(m_K)": 0.41, "lattice_thermal_conductivity_at_300_K_by_Slack's_formula_in_W/(m_K)": null}, "notes_on_the_results": {"notes": ["Sound, from the elastic constants by VASP's MS2: in a polycrystal 3.65 km/s lengthwise and 1.99 in shear, from a bulk modulus of 56.0 GPa, a shear modulus of 27.7 GPa and a density of 6.99 g/cm³. Its acoustic impedance is 25.5 MRayl.", "The three waves' speeds in km/s are 3.77, 1.89 and 1.89 along a. Over all directions they range from 1.89 to 3.77.", "Debye temperature: 209 K, from a mean speed of 2.22 km/s, which is over the single crystal's directions and weights the slowest waves most.", "Cahill's model gives 0.41 W/(m K) at 300 K for the conductivity that its lattice would have as a glass, which is roughly the least that it could have.", "In MS2 it is a metal, whose electrons carry and scatter heat, so Slack's estimate is left out."]}, "run_times": {"this_calculation": ["The learned potential PET-OMat, finite-difference Hessian to precondition DFT's relaxation, 2 runs (14 atoms): 14 s each on 4 vCPUs (AMD EPYC).", "VASP, MS2 relaxation in a fixed cell for the elastic constants, 2 runs (14 atoms, 7×7×7 k-mesh): 9.2 min (3 steps) and 20 min (4 steps) on 32 vCPUs.", "Together these used 16 vCPU-hours."]}}